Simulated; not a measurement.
{"material": "5 layers of BN, stacked as Ab Bc Cb Bc Ab", "series": ["5 layers of BN: the stacking changes"], "method": "Plane-wave PAW DFT in VASP, with static nuclei and a dipole correction, for a free-standing stack. It's relaxed in r²SCAN+rVV10 at 550 eV and 15×15 k-points, and again in each of rev-vdW-DF2, optB86b-vdW and LDA, on that method's own lattice. The lattice is the lone layer's. HSE06-D3(BJ) gives single points on the r²SCAN+rVV10 structures, at 450 eV and 12×12 k-points. Levels are generalised Kohn–Sham ones, on the mesh and the lines of symmetry, or for HSE06 on its mesh and at the main method's edges and valleys. Spin–orbit coupling is left out unless it's named, and starts with spin were tried in r²SCAN+rVV10. Each layer's type of structure is assumed, and it may never have been made in that form. The stacking is chosen, and keeps its threefold symmetry. It needn't be the lowest. The FFT grids are set by hand, so that compared runs share them, and VASP warns wherever one is under its accurate size.", "definitions": "A stacking's letters are its planes' sites from the bottom, with capitals for the anions and a space between layers. Two layers are parallel if the sites run the same way from the first plane of each to its second. The binding energy is against the layers alone on the same lattice, per area of one interface, and a spacing is between the facing planes of atoms. The potential's step is the electrostatic potential in the vacuum above less that below, and so is positive where the dipole points up. An electron's vacuum level is that much higher below than above. The polarisation is the dipole per area, which is ε₀ times the step. The moved electrons are those that cross the middle of a gap as the layers are put together.", "known_errors": ["Against measurements, r²SCAN+rVV10's mean absolute error, as a share of their mean, is 16% for the steps of BN's and four dichalcogenides' parallel stacks of 2 to 6 layers (chiefly Wang et al., arXiv:2108.07659, and Cao et al., arXiv:2407.20303; 14 values, mostly too low; 18% in changes between like cases, with 13 of 16 the right way; mark met); 0.3% for hexagonal layers' lattice constants, against their bulk crystals' (11 values, mostly too high; 2.2% in changes between like cases, with 53 of 53 the right way; mark met); 1.6% for the distances between layers' middles, against their bulk crystals' (13 values, mostly too high; 3.4% in changes between like cases, with 67 of 67 the right way; mark met). The marks are our own, and were set beforehand.", "r²SCAN+rVV10's steps are 10% off measured ones in bilayers and 20% in thicker stacks, for BN and dichalcogenides. It puts MoS₂'s above those of WS₂, MoSe₂ and WSe₂, where the one study of all four puts it lowest.", "The LDA has no long-range dispersion. Its binding energies in an early sample of bilayers differ from r²SCAN+rVV10's by 34% (144 cases, mostly below, and 50% at worst).", "Band edges and gaps weren't checked against measurements. These methods' gaps, HSE06's included, are usually under a free layer's quasiparticle gap."], "layers": [{"layer": "BN", "structure": "a flat honeycomb", "r²SCAN+rVV10": {"own_lattice_constant_A": 2.498, "strain_percent": 0.0, "size_of_its_own_step_V": 0.0}}], "each_layer_against_the_one_below": ["parallel", "antiparallel", "antiparallel", "parallel"], "lattice_constant_A": {"r²SCAN+rVV10": 2.498, "rev-vdW-DF2": 2.509, "optB86b-vdW": 2.51, "LDA": 2.489}, "binding_energy_meV_per_A2": {"r²SCAN+rVV10": 21.42, "LDA": 10.14}, "spacings_from_the_bottom_A": {"r²SCAN+rVV10": [3.278, 3.272, 3.272, 3.278], "rev-vdW-DF2": [3.273, 3.275, 3.275, 3.273], "optB86b-vdW": [3.259, 3.263, 3.263, 3.259], "LDA": [3.229, 3.254, 3.254, 3.229]}, "potential's_step_mV": {"r²SCAN+rVV10": 0.0, "rev-vdW-DF2": 0.0, "optB86b-vdW": 0.0, "LDA": 0.0, "HSE06-D3(BJ)": 0.0}, "methods_agree_on_its_sign": "too small to tell", "polarisation_pC_per_m": {"r²SCAN+rVV10": 0.0, "rev-vdW-DF2": 0.0, "optB86b-vdW": 0.0, "LDA": 0.0, "HSE06-D3(BJ)": 0.0}, "rise_of_the_mean_potential_at_the_atoms_from_each_layer_to_the_next_mV": {"r²SCAN+rVV10": [142.5, 5.6, -5.6, -142.5], "rev-vdW-DF2": [161.0, 5.8, -5.8, -161.0], "rev-vdW-DF2 with spin–orbit coupling": [161.0, 5.8, -5.8, -161.0], "optB86b-vdW": [161.2, 5.8, -5.8, -161.2], "LDA": [161.1, 4.1, -4.1, -161.1], "HSE06": [132.4, 4.0, -4.0, -132.4]}, "electrons_moved_up_across_each_gap_1e12_per_cm2": {"r²SCAN+rVV10": [-3.29, -0.01, 0.01, 3.29]}, "gap_eV": {"r²SCAN+rVV10": 4.707, "rev-vdW-DF2": 4.068, "rev-vdW-DF2 with spin–orbit coupling": 4.068, "optB86b-vdW": 4.08, "LDA": 3.932, "HSE06": 5.444}, "valence_and_conduction_edges_against_the_vacuum_above_eV": {"r²SCAN+rVV10": [-6.093, -1.386], "rev-vdW-DF2": [-6.038, -1.97], "rev-vdW-DF2 with spin–orbit coupling": [-6.038, -1.97], "optB86b-vdW": [-6.008, -1.928], "LDA": [-6.137, -2.204], "HSE06": [-6.623, -1.179]}, "their_places": {"r²SCAN+rVV10": ["K, with 50%, 0%, 0%, 0% and 50% on the layers from the bottom", "M, with 6%, 23%, 42%, 23% and 6% on the layers from the bottom"], "rev-vdW-DF2 with spin–orbit coupling": ["K, with 50%, 0%, 0%, 0% and 50% on the layers from the bottom", "M, with 6%, 23%, 42%, 23% and 6% on the layers from the bottom"], "HSE06": ["K, with 50%, 0%, 0%, 0% and 50% on the layers from the bottom", "M, with 6%, 23%, 41%, 23% and 6% on the layers from the bottom"]}, "r²SCAN+rVV10_structure": {"cell_A": [[2.1632, -1.2489, 0.0], [2.1632, 1.2489, 0.0], [0.0, 0.0, 27.0]], "fractional_positions": {"N": "0.0000 0.0000 0.2574; 0.3333 0.3333 0.3788; 0.6667 0.6667 0.5000; 0.3333 0.3333 0.6212; 0.0000 0.0000 0.7426", "B": "0.3333 0.3333 0.2574; 0.6667 0.6667 0.3788; 0.3333 0.3333 0.5000; 0.6667 0.6667 0.6212; 0.3333 0.3333 0.7426"}}, "run_times": ["r²SCAN+rVV10 relaxation in VASP, 3 runs (2 atoms): 38 to 86 s each on 8 vCPUs (AMD EPYC).", "r²SCAN+rVV10 relaxation in VASP (10 atoms): 399 s on 16 vCPUs (AMD EPYC).", "r²SCAN+rVV10 single point and bands in VASP (10 atoms): 192 s on 32 vCPUs (AMD EPYC).", "rev-vdW-DF2 relaxation in VASP, 3 runs (2 to 10 atoms): 40 to 584 s each on 8 vCPUs (AMD EPYC, Intel Xeon).", "rev-vdW-DF2 single point and bands in VASP (10 atoms): 105 s on 16 vCPUs (AMD EPYC).", "rev-vdW-DF2 single point and bands with spin–orbit coupling in VASP (10 atoms): 393 s on 32 vCPUs (AMD EPYC).", "optB86b-vdW relaxation in VASP, 3 runs (2 to 10 atoms): 53 to 565 s each on 8 vCPUs (AMD EPYC, Intel Xeon).", "optB86b-vdW single point and bands in VASP (10 atoms): 98 s on 16 vCPUs (AMD EPYC).", "LDA relaxation in VASP, 3 runs (2 to 10 atoms): 17 to 218 s each on 8 vCPUs (AMD EPYC).", "LDA single point and bands in VASP (10 atoms): 133 s on 16 vCPUs (Intel Xeon).", "r²SCAN+rVV10 single points with spin in VASP (10 atoms): 382 s on 16 vCPUs (AMD EPYC).", "r²SCAN+rVV10 single points of the layers, together and alone, in VASP (10 atoms): 462 s on 16 vCPUs (AMD EPYC).", "HSE06-D3(BJ) single point in VASP (10 atoms): 736 s on 32 vCPUs (AMD EPYC)."]}